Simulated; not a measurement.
{"formula": "Rb3K3Te4S2", "space_group": "P-62m", "property": "orbital make-up of the electronic states", "method": {"name": "r²SCAN+rVV10, with Löwdin's projections of the states", "program": "our DFT code", "known_error": "In our tests on 61 crystals, our DFT code and VASP agreed within 0.05 eV on a centre and 1 point on a share nine times in ten, but another choice of orbitals often changes a share by 10 to 60% of itself, and typically moves a centre by 0.1 eV, or by 0.3 for an early metal's d and 0.7 for a metal's p."}, "notes": ["Our DFT code projects the states on free atoms' orbitals, made orthogonal by Löwdin's method, and our own script averages over energy, so counts and shares are approximate.", "A shell's centre is the mean energy of the middle 80% of its filled states, over all its element's atoms, and its marks are the means around their 10% and 90% points. Its count includes its share of the bonds, so a formally empty shell has one too.", "Energies are from the valence-band top, and states are counted down to −17 eV. A shell may have gaps between its marks, so its centre is a mean and needn't be a level. Weight in a distant band can pull a mark far out, and the centre too.", "The shares of the highest filled and the lowest empty state are means over any states that are degenerate with them. Those within 0.3 eV can differ, since a flatter band nearby can outweigh that state.", "The rest of the states lies in shells that aren't named, such as most elements' outer s, or in no orbital, as between the atoms. Most metals' empty p shells aren't projected on, so their neighbours' counts and shares take in part of that weight.", "These states are calculated without spin–orbit coupling, which would split Rb 4p and Te 5p.", "The remaining notes are on the crystal's structure and ground state.", "Without spin–orbit coupling, a narrow gap in r²SCAN+rVV10 of a compound of Sb, Te, Hg or Tl can be too wide as well as too narrow.", "With spin–orbit coupling a gap in r²SCAN+rVV10 is usually too narrow, so it needn't be nearer the real one than the gap without."], "structure": {"cell": {"a": 9.306, "c": 6.46}, "sites": [["Rb", "3f", 0.3309, 0, 0], ["K", "3g", 0.7094, 0, 0.5], ["Te", "4h", "1/3", "2/3", 0.2847], ["S", "2e", 0, 0, 0.1664]], "relaxed_in": "r²SCAN+rVV10", "starting_structure": "a calculated one from the Open Quantum Materials Database"}, "values": {"filled_shells": {"Rb 4p": {"electrons_per_atom": 6.0, "centre_eV": -10.95, "lower_mark_eV": -11.2, "upper_mark_eV": -10.7}, "K 3p": {"electrons_per_atom": 6.0, "centre_eV": -14.22, "lower_mark_eV": -14.3, "upper_mark_eV": -14.2}, "Te 5s": {"electrons_per_atom": 1.8, "centre_eV": -10.22, "lower_mark_eV": -11.6, "upper_mark_eV": -8.5}, "Te 5p": {"electrons_per_atom": 4.8, "centre_eV": -1.59, "lower_mark_eV": -3.6, "upper_mark_eV": -0.3}, "S 3p": {"electrons_per_atom": 4.8, "centre_eV": -2.27, "lower_mark_eV": -5.2, "upper_mark_eV": -0.6}}, "shares_within_0.3_eV_of_the_valence_band_top_percent": {"Te 5p": 95, "S 3p": 2, "the rest": 3}, "shares_within_0.3_eV_of_the_conduction_band_bottom_percent": {"Te 5p": 82, "Te 5s": 10, "the rest": 8}, "shares_of_the_highest_filled_state_percent": {"Te 5p": 95, "S 3p": 3, "the rest": 2}, "shares_of_the_lowest_empty_state_percent": {"Te 5p": 77, "Te 5s": 12, "the rest": 11}}, "ground_state": {"method": "r²SCAN+rVV10", "program": "our DFT code", "energy_above_hull_meV_per_atom": 53, "magnetic_order": "none"}, "notes_on_the_results": {"notes": ["The highest energy at which Rb 4p holds most of the states is −10.68 eV, and the next band begins 0.30 eV above that. The highest energy at which K 3p holds most of the states is −14.08 eV, and the next band begins 2.35 eV above that."]}, "run_times": {"this_property": ["Our DFT code, r²SCAN+rVV10 single point with density of states (12 atoms, 80 k-points, 441-point k-mesh for the density of states): 45 s on 16 vCPUs (Intel Xeon)."]}}